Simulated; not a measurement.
{"formula": "Na2MnP2O7", "space_group": "P-1", "property": "Bader charges", "method": {"name": "r²SCAN+U (U = 1.7 eV on Mn), with Bader's analysis of the density", "program": "our DFT code", "known_error": "In our tests on over 100 crystals, our DFT code's and VASP's mean charges of an element differed by 0.01 e in the median, and by about 0.3 e at most, in perchlorates, where our DFT code's match a calculation with all the electrons."}, "notes": ["Sites are numbered by element in the order of the structure's list, and are given only where an element's atoms differ by 0.05 e or more.", "A Bader charge is not an oxidation state: in a salt it's usually smaller, and in an alloy it also counts how the atoms share the space.", "Our own script averages the atoms' charges, and gives any maximum of the density on a bond between two like atoms of a non-metal or metalloid to those atoms.", "The remaining notes are on the crystal's structure and ground state.", "In our tests on oxides of divalent Mn or Ni, the gap in r²SCAN with a U was mostly too narrow, by up to 1.8 eV.", "r²SCAN+U can choose the wrong magnetic order, or give one to a crystal that really has none."], "values": {"mean_charges_e": {"Na": 0.9, "Mn": 1.62, "P": 3.87, "O": -1.59}, "charges_of_unlike_sites_e": {"O1": -1.58, "O2": -1.59, "O3": -1.59, "O4": -1.59, "O5": -1.6, "O6": -1.64, "O7": -1.58}, "mean_basin_volumes_Å3": {"Na": 8.7, "Mn": 10.2, "P": 2.8, "O": 15.9}}, "structure": {"cell": {"a": 5.319, "b": 6.569, "c": 9.407, "alpha": 109.88, "beta": 95.32, "gamma": 106.5}, "sites": [["Na", "2i", 0.1275, 0.2827, 0.0367], ["Na", "2i", 0.349, 0.645, 0.7316], ["Mn", "2i", 0.0865, 0.0975, 0.3611], ["P", "2i", 0.2552, 0.6627, 0.3899], ["P", "2i", 0.4288, 0.8267, 0.1318], ["O", "2i", 0.0616, 0.7998, 0.4187], ["O", "2i", 0.1005, 0.406, 0.3303], ["O", "2i", 0.2644, 0.9878, 0.164], ["O", "2i", 0.2718, 0.0458, 0.8261], ["O", "2i", 0.3254, 0.6412, 0.9713], ["O", "2i", 0.3773, 0.6822, 0.2434], ["O", "2i", 0.4852, 0.744, 0.524]], "relaxed_in": "r²SCAN+U (U = 1.7 eV on Mn)", "starting_structure": "a calculated one from the Materials Project"}, "ground_state": {"method": "r²SCAN+U", "program": "our DFT code", "energy_above_hull_meV_per_atom": 3, "magnetic_order": "antiferromagnetic"}, "run_times": {"this_property": ["Our DFT code, r²SCAN+U single point with Bader charges (48 atoms, 80 k-points, spin-polarised): 2.2 min on 16 vCPUs (AMD EPYC)."]}}